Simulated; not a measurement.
{"formula": "Mn2O(PO4)", "space_group": "Pnnm", "property": "magnetic ground state among collinear orders", "method": {"name": "r²SCAN+U (U = 1.7 eV on Mn)", "program": "dft", "known_error": "On oxides and halides with a U in our tests, it told rightly whether a magnet has a net moment or is an antiferromagnet in 158 of 184, missed measured ordered moments by 0.3 μB on average, and gave an order to 10 of 11 that really have none. Its competing phases and elements may have used any of our builds. Put on one zero, their energies agreed within 0.13 meV per atom in nine of ten, but about one magnetic run in fifty ended in another state."}, "notes": ["The moments are spins alone, and a site's is that within a sphere whose radius is about 0.4 of its atom's shortest bond.", "A label such as Mn1 counts that element's sites, in the structure's order.", "In our tests on oxides, the gap in r²SCAN with a U missed measured ones by 0.5 eV on average, and was about as often too wide as too narrow."], "caution": "Some of these results are doubtful; see the notes after them.", "structure": {"cell": {"a": 8.427, "b": 8.463, "c": 5.886}, "sites": [["Mn", "4e", 0, 0, 0.2374], ["Mn", "4g", 0.3525, 0.1302, 0], ["P", "4g", 0.2714, 0.755, 0], ["O", "4g", 0.1192, 0.0818, 0], ["O", "4g", 0.3686, 0.593, 0], ["O", "4g", 0.3988, 0.8845, 0], ["O", "8h", 0.1679, 0.7669, 0.2124]], "relaxed_in": "r²SCAN+U (U = 1.7 eV on Mn)", "starting_structure": "a calculated one from the Alexandria database"}, "values": {"magnetic_order": "antiferromagnetic", "kind_of_order_is_decided_in_this_method": false, "net_moment_μB_per_formula_unit": 0.0, "site_moments_μB": {"Mn1": [3.49, -3.49, 3.19, -3.19], "Mn2": [4.02, -4.02], "O1": [0.03, -0.03], "O3": [0.04, -0.04], "O4": [0.04, -0.04, 0.0]}, "list_of_orders": [{"order": "spins opposed in none of the Mn1–Mn1 pairs at 2.84 Å, all at 3.08 Å, none of the Mn2–Mn2 pairs at 3.33 Å, half of the Mn1–Mn2 pairs at 3.70 Å and half of the Mn2–Mn2 pairs at 5.44 Å", "energy_meV_per_magnetic_atom": -1.5}, {"order": "spins opposed in none of the Mn1–Mn1 pairs at 2.84 Å, none at 3.08 Å, none of the Mn2–Mn2 pairs at 3.33 Å, all of the Mn1–Mn2 pairs at 3.70 Å and all of the Mn2–Mn2 pairs at 5.44 Å", "energy_meV_per_magnetic_atom": -0.3}, {"order": "parallel spins", "energy_meV_per_magnetic_atom": 0}, {"order": "spins opposed in all of the Mn1–Mn1 pairs at 2.84 Å, all at 3.08 Å, none of the Mn2–Mn2 pairs at 3.33 Å, half of the Mn1–Mn2 pairs at 3.70 Å and half of the Mn2–Mn2 pairs at 5.44 Å", "energy_meV_per_magnetic_atom": 10.2}, {"order": "the ground state's order (spins opposed in all of the Mn1–Mn1 pairs at 2.84 Å, all at 3.08 Å, none of the Mn2–Mn2 pairs at 3.33 Å, half of the Mn1–Mn2 pairs at 3.70 Å and all of the Mn2–Mn2 pairs at 5.44 Å)", "energy_meV_per_magnetic_atom": 12.9}]}, "ground_state": {"method": "r²SCAN+U", "program": "dft", "energy_above_hull_meV_per_atom": 6}, "notes_on_the_results": {"notes": ["The lowest orders lie so close that the rougher and the final runs rank them differently, so the kind of order isn't decided.", "By their coarse meshes of k-points, the list's energies can be several meV off.", "Spins are opposed in all of the Mn1–Mn1 pairs at 2.79 Å and in all at 3.09 Å.", "This is the lowest state found from 46 collinear starts. The list's distances and energies, per Mn, are from rougher runs with fewer k-points, on the structure relaxed from parallel spins. With the two compared states relaxed and with the full k-points, this state lies 1.0 meV per Mn below parallel spins. The order that is lowest in the list has no final run to set against this one, so the pattern of the opposed spins is in doubt. The list leaves out further states, from +0.4 up.", "In its magnetic order, a distortion shifts atoms by up to 0.04 Å, which is averaged out in the structure that is given. Before that averaging, half of Mn1 has 6 O (2 at 1.87, 2 at 2.08 and 2 at 2.45 Å) and half has 6 O (2 at 1.84, 2 at 2.04 and 2 at 2.41 Å).", "The electrons with a U may settle in several states, and this is the lowest that a search found in this cell."]}}